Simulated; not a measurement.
{"formula": "Ca3Al2As4", "space_group": "Pnnm", "property": "electric field gradients and quadrupole couplings", "method": {"name": "r²SCAN", "program": "dft", "known_error": "In our tests on 74 crystals, 83 quadrupole couplings of various elements lay typically 10% from the measured ones, and within 25% four times in five, though small ones can be far off."}, "notes": ["The gradients are for atoms at rest. Vzz is the tensor's principal value of largest size. A coupling is the size of eQVzz/h, for the isotope's tabulated quadrupole moment Q (Stone, IAEA, INDC(NDS)-0833, 2021). A site's number counts its element's sites in the structure's order.", "The remaining notes are on the crystal's structure and ground state.", "The gap in r²SCAN is typically 20 to 30% too narrow, by our tests."], "caution": "Some of these results are doubtful; see the notes after them.", "structure": {"cell": {"a": 6.719, "b": 15.662, "c": 4.123}, "sites": [["Ca", "2a", 0, 0, 0], ["Ca", "4g", 0.2898, 0.1995, 0], ["Al", "4g", 0.1247, 0.4177, 0], ["As", "4g", 0.2387, 0.5679, 0], ["As", "4g", 0.2556, 0.8376, 0]], "relaxed_in": "r²SCAN", "starting_structure": "a calculated one from the Alexandria database"}, "values": {"sites": {"Ca1": {"Vzz_1e21_V_per_m2": -1.56, "asymmetry": 0.98, "isotope": "43Ca", "quadrupole_coupling_size_MHz": 1.54, "highest_NQR_line_MHz": 0.295}, "Ca2": {"Vzz_1e21_V_per_m2": 2.33, "asymmetry": 0.21, "isotope": "43Ca", "quadrupole_coupling_size_MHz": 2.3, "highest_NQR_line_MHz": 0.49}, "Al": {"Vzz_1e21_V_per_m2": -0.82, "asymmetry": 0.6, "isotope": "27Al", "quadrupole_coupling_size_MHz": 2.92, "highest_NQR_line_MHz": 0.826}, "As1": {"Vzz_1e21_V_per_m2": -11.9, "asymmetry": 0.25, "Vzz_axis": "along c", "isotope": "75As", "quadrupole_coupling_size_MHz": 89.1, "highest_NQR_line_MHz": 45.0}, "As2": {"Vzz_1e21_V_per_m2": 8.05, "asymmetry": 0.86, "Vzz_axis": "along c", "isotope": "75As", "quadrupole_coupling_size_MHz": 60.5, "highest_NQR_line_MHz": 33.8}}}, "ground_state": {"method": "r²SCAN", "program": "dft", "energy_above_hull_meV_per_atom": 0, "magnetic_order": "none"}, "notes_on_the_results": {"notes": ["By Löwdin's projections, As1's p orbital along the axis of Vzz holds 1.51 electrons, and the two across it 1.30 each on average; As2's p orbital along the axis of Vzz holds 1.25 electrons, and the two across it 1.45 each on average. These counts move charge from anions to cations, so they compare only between sites with like neighbours, and to about 0.03 electron. In our tests such counts followed large changes of a gradient, but not always those of about 10%.", "Where the asymmetry is near 1, Vzz's sign and axis say little."]}, "run_times": {"this_property": ["r²SCAN single point with electric field gradients (18 atoms, 100 k-points): 21 s on 4 vCPUs (AMD EPYC).", "r²SCAN single point (18 atoms, 100 k-points): 35 s on 4 vCPUs (AMD EPYC).", "Together these used 3.7 vCPU-minutes."]}}